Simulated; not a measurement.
{"formula": "CsBa2SnS4Cl", "space_group": "P2_1/c", "property": "relaxed structure and ground state", "method": {"name": "r²SCAN", "program": "ABINIT 10.8.3", "in_general": "The crystal is relaxed with density functional theory in ABINIT, a plane-wave PAW code, using r²SCAN, a meta-GGA functional, with spin. DFT starts from a learned potential's guess (PET-MAD or PET-OMat) where that lies near the starting structure, and from the starting structure too where the guess goes far. A few collinear magnetic orders are tried wherever a moment survives, and the relaxation keeps the starting symmetry unless such an order lowers it. All this is at 0 K, for perfectly ordered crystals, without zero-point energy, spin–orbit coupling, a Hubbard U or long-range dispersion forces. ABINIT's PAW files are the JTH set, which was made with PBE."}, "structure": {"cell": {"a": 10.072, "b": 8.925, "c": 12.699, "beta": 90.85}, "sites": [["Cs", "4e", 0.0224, 0.0852, 0.3279], ["Ba", "4e", 0.2479, 0.6029, 0.4768], ["Ba", "4e", 0.4792, 0.0938, 0.3216], ["Sn", "4e", 0.2586, 0.1879, 0.5993], ["S", "4e", 0.062, 0.1758, 0.0586], ["S", "4e", 0.2821, 0.1269, 0.7829], ["S", "4e", 0.2835, 0.5368, 0.9997], ["S", "4e", 0.4449, 0.1579, 0.0626], ["Cl", "4e", 0.2843, 0.6714, 0.7253]], "relaxed_in": "r²SCAN", "starting_structure": "a measured one from the Crystallography Open Database", "before_relaxation": {"space_group": "P2_1/c", "cell": {"a": 9.946, "b": 8.793, "c": 12.532, "beta": 90.75}, "sites": [["Cs", "4e", 0.0214, 0.0842, 0.3283], ["Ba", "4e", 0.2477, 0.602, 0.4766], ["Ba", "4e", 0.4796, 0.0921, 0.3224], ["Sn", "4e", 0.2576, 0.1886, 0.5996], ["S", "4e", 0.0596, 0.1749, 0.0592], ["S", "4e", 0.2813, 0.1278, 0.7847], ["S", "4e", 0.2826, 0.5386, 0.9997], ["S", "4e", 0.4465, 0.1598, 0.0626], ["Cl", "4e", 0.2836, 0.6718, 0.726]]}}, "values": {"volume_Å3_per_atom": 31.71, "density_g_per_cm3": 4.02, "formation_energy_eV_per_atom": -1.82, "band_gap_eV": 3.11, "least_direct_gap_eV": 3.11, "magnetic_order": "none"}, "measured": ["Measured at 153 K: a = 9.946 Å, b = 8.793 Å, c = 12.532 Å and β = 90.75° (Li et al., Journal of Solid State Chemistry, 2015; COD 1561913). The relaxed volume is 4.2% larger. In the measured cell, the relaxed fractional coordinates put every atom within 0.03 Å of its measured place."], "notes_on_the_results": {"notes": ["Relaxed CsBa₂SnS₄Cl: space group P2_1/c, 36 atoms in the primitive cell, 31.71 Å³ per atom, 4.02 g/cm³", "Neighbours: Cs has 7 S at 3.54 to 4.02 Å, 2 Cl at 3.74 and 3.83 Å and 1 Sn at 3.86 Å. Ba1 has 6 S at 3.18 to 3.29 Å and 2 Cl at 3.23 and 3.80 Å. Ba2 has 6 S at 3.22 to 3.80 Å, 2 Cl at 3.23 and 3.30 Å and 1 Sn at 3.77 Å [1 more S at 4.22 Å]. Sn has 4 S at 2.37 to 2.40 Å [SnS₄ tetrahedron, angles 105 to 114°]. S1 has 1 Sn at 2.37 Å, 2 Ba at 3.21 and 3.29 Å and 3 Cs (1 at 3.54, 1 at 3.64 and 1 at 4.02 Å). S2 and S3 have 1 Sn at 2.39 to 2.40 Å, 3 Ba at 3.22 to 3.39 Å and 2 Cs at 3.56 to 3.85 Å. S4 has 1 Sn at 2.38 Å and 4 Ba (3 at 3.18 to 3.35 and 1 at 3.80 Å). Cl has 4 Ba (2 at 3.23, 1 at 3.30 and 1 at 3.80 Å) and 2 Cs at 3.74 and 3.83 Å.", "Formation energy: −1.820 eV per atom, from bcc Cs (space group Im-3m), bcc Ba (space group Im-3m), grey Sn (space group Fd-3m), orthorhombic S₈ (space group Fddd) and Cl₂ molecules.", "Magnetism: no moments survive from a start with parallel spins.", "Band gap (r²SCAN): 3.11 eV, direct, at Γ. The valence bands are as high at the zone-boundary point k = (0, 0.5, 0.5), to within 0.01 eV. Here k is in the reciprocal axes of the conventional cell."]}, "run_times": {"this_calculation": ["The learned potential PET-MAD, first guess at the structure, which DFT may not use (36 atoms): 11 s on 4 vCPUs (Intel Xeon).", "ABINIT, r²SCAN single point, 2 runs (36 atoms): 17 min (24 k-points) and 20 min (4 k-points, spin-polarised, light settings) on 16 vCPUs (Intel Xeon).", "The learned potential PET-OMat, finite-difference Hessian to precondition DFT's relaxation (36 atoms): 10 s on 4 vCPUs (Intel Xeon).", "ABINIT, r²SCAN relaxation (36 atoms, 4 k-points, 3 steps): 30 min on 16 vCPUs (Intel Xeon).", "ABINIT, r²SCAN single point with band energies (36 atoms, 12 k-points, bands at 68 k-points): 40 min on 16 vCPUs (Intel Xeon).", "Together these used 29 vCPU-hours."]}}